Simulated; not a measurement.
{"formula": "Pt3Bi4Te2", "space_group": "P31m", "property": "orbital make-up of the electronic states", "method": {"name": "r²SCAN+rVV10, with Löwdin's projections of the states", "program": "our DFT code", "known_error": "In our tests on 61 crystals, our DFT code and VASP agreed within 0.05 eV on a centre and 1 point on a share nine times in ten, but another choice of orbitals often changes a share by 10 to 60% of itself, and typically moves a centre by 0.1 eV, or by 0.3 for an early metal's d and 0.7 for a metal's p."}, "notes": ["Our DFT code projects the states on free atoms' orbitals, made orthogonal by Löwdin's method, and our own script averages over energy, so counts and shares are approximate.", "A shell's centre is the mean energy of the middle 80% of its filled states, over all its element's atoms, and its marks are the means around their 10% and 90% points. Its count includes its share of the bonds, so a formally empty shell has one too.", "Energies are from the Fermi level, and states are counted down to −12 eV, or −17 for Bi 6s, Bi 6p, Te 5s and Te 5p. A shell may have gaps between its marks, so its centre is a mean and needn't be a level. Weight in a distant band can pull a mark far out, and the centre too.", "Densities of states are of both spins, and are converged to about 5%, except beside narrow peaks and in dips. Those at the Fermi level are averaged over about 0.1 eV, so beside a steep edge they take in its tail.", "The rest of the states lies in shells that aren't named, such as most elements' outer s, or in no orbital, as between the atoms. Most metals' empty p shells aren't projected on, so their neighbours' counts and shares take in part of that weight.", "These states are calculated without spin–orbit coupling, which would split Bi 6p, Pt 5d and Te 5p."], "values": {"filled_shells": {"Pt 5d": {"electrons_per_atom": 9.0, "centre_eV": -3.54, "lower_mark_eV": -5.1, "upper_mark_eV": -1.9}, "Bi 6s": {"electrons_per_atom": 1.9, "centre_eV": -10.87, "lower_mark_eV": -12.3, "upper_mark_eV": -5.7}, "Bi 6p": {"electrons_per_atom": 3.0, "centre_eV": -2.97, "lower_mark_eV": -6.3, "upper_mark_eV": -0.5}, "Te 5s": {"electrons_per_atom": 1.9, "centre_eV": -11.71, "lower_mark_eV": -12.8, "upper_mark_eV": -6.3}, "Te 5p": {"electrons_per_atom": 4.2, "centre_eV": -3.5, "lower_mark_eV": -5.8, "upper_mark_eV": -0.7}}, "states_at_the_fermi_level_per_eV_per_atom": 0.38, "mean_states_per_eV_per_atom_in_ranges_from_the_fermi_level": {"−1.5 to 0 eV": 0.58, "−0.3 to 0 eV": 0.46, "0 to 0.3 eV": 0.36, "0 to 1.5 eV": 0.36}, "shares_at_the_fermi_level_percent": {"Bi 6p": 52, "Te 5p": 25, "Pt 5d": 14, "Bi 6s": 3, "Te 5s": 1, "the rest": 5}, "states_at_the_fermi_level_per_eV_per_atom_of_its_element": {"Pt 5d": 0.16, "Bi 6s": 0.026, "Bi 6p": 0.44, "Te 5s": 0.016, "Te 5p": 0.42}}, "structure": {"cell": {"a": 7.07, "c": 5.463}, "sites": [["Pt", "3c", 0.3393, 0, 0], ["Bi", "1a", 0, 0, 0.2545], ["Bi", "3c", 0.6788, 0, 0.7325], ["Te", "2b", "1/3", "2/3", 0.2402]], "relaxed_in": "r²SCAN+rVV10", "starting_structure": "a calculated one, made by putting other elements into a structure from the Materials Project or the Crystallography Open Database and relaxing it with the learned potential PET-OMat"}, "ground_state": {"method": "r²SCAN+rVV10", "program": "our DFT code", "energy_above_hull_meV_per_atom": 27, "magnetic_order": "none"}, "notes_on_the_results": {"notes": ["Within 1.5 eV of the Fermi level the density of states, per eV and atom and averaged over about 0.1 eV, is highest (0.68) at −1.30 eV. Within 1.5 eV of the Fermi level it is lowest (0.27) at +0.85 eV."]}, "run_times": {"this_property": ["Our DFT code, r²SCAN+rVV10 single point with density of states (9 atoms, 252 k-points, 1,452-point k-mesh for the density of states): 36 s on 16 vCPUs (AMD EPYC)."]}}